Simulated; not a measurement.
{"formula": "Bi2ZnZrO6", "space_group": "R3", "property": "band gap under pressure", "method": {"name": "r²SCAN, from cells of slightly less and more volume with the shape and atoms relaxed, at 0 K", "program": "dft", "known_error": "In our tests of r²SCAN on nine mostly stiff crystals without moments, the gap's dE/d ln V was on average 1.0 eV from the measured one and its dE/dP 7 meV per GPa, though a soft crystal's error per GPa can be many times that."}, "notes": ["The slopes leave out spin–orbit coupling, which can change them.", "The remaining notes are on the crystal's structure and ground state.", "With spin–orbit coupling a gap in r²SCAN is usually too narrow, so it needn't be nearer the real one than the gap without."], "caution": "Some of these results are doubtful; see the notes after them.", "structure": {"cell": {"a": 5.761, "c": 14.417}, "sites": [["Bi", "3a", 0, 0, 0], ["Bi", "3a", 0, 0, 0.4999], ["Zn", "3a", 0, 0, 0.2215], ["Zr", "3a", 0, 0, 0.7154], ["O", "9b", 0.0991, 0.3549, 0.7763], ["O", "9b", 0.0974, 0.7345, 0.2766]], "relaxed_in": "r²SCAN", "starting_structure": "a calculated one from the Alexandria database"}, "values": {"gap_slope_with_pressure_meV_per_GPa": -8.7, "gap_slope_with_log_volume_eV": 0.67, "least_direct_gap_slope_with_log_volume_eV": 1.48, "hydrostatic_bulk_modulus_GPa": 76.7}, "ground_state": {"method": "r²SCAN", "program": "dft", "energy_above_hull_meV_per_atom": 74, "band_gap_eV": 3.47, "band_gap_with_spin_orbit_eV": 3.03, "magnetic_order": "none"}, "notes_on_the_results": {"notes": ["With 2% less and more volume (steps of 0.02 in ln V), and the shape and atoms relaxed, the pressure changes by +1.72 and −1.35 GPa, which is a bulk modulus of 76.7 GPa. Each 1% of volume changes a by 0.22% and c by 0.55%.", "The r²SCAN gap changes by −12 meV when squeezed and by +14 meV when stretched, so dE/d ln V is 0.67 eV and dE/dP is −8.7 meV per GPa.", "The least direct gap changes by −30 meV when squeezed and by +29 meV when stretched, so its dE/d ln V is 1.48 eV and its dE/dP is −19.3 meV per GPa.", "In this method a strain lowers the structure's energy, so it is mechanically unstable, and these results are for it with its symmetry kept.", "A slope of under 1 eV in the volume is within the method's error, so even its sign is unsure.", "The remaining notes are on the crystal's structure and ground state.", "Without spin–orbit coupling, a wide gap in r²SCAN of an oxide of Bi is typically within about 10% of the measured edge of absorption."]}, "run_times": {"this_property": ["r²SCAN relaxation in a fixed cell, 5 runs (10 atoms, 7×7×7 k-mesh): from 14 s (5 steps) to 22 s (7 steps) on 16 vCPUs (AMD EPYC), summing to 84 s.", "r²SCAN single point with band energies, 3 runs (10 atoms, 4×4×4 k-mesh, bands at 46 k-points): 6 to 15 s each on 4 vCPUs (AMD EPYC), summing to 35 s.", "Together these used 25 vCPU-minutes."]}}